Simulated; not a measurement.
{"formula": "KBS2", "space_group": "R-3c", "property": "spin–orbit splittings at the band edges", "method": {"name": "r²SCAN with spin–orbit coupling", "program": "dft", "known_error": "In our tests on 11 semiconductors with no atom heavier than tellurium, r²SCAN's split-off energies were typically 5% under the measured ones (in Carrier and Wei, arXiv:cond-mat/0403409), while its gaps are usually too narrow, and its spin splittings have had only one test against measurement (Sakano et al., arXiv:1205.3005)."}, "notes": ["The bands, and so the gap, were made self-consistent with spin–orbit coupling, with no atom moved.", "The crystal has an inversion, which with time reversal keeps every level twofold, so no band's spins are split.", "Coordinates of k are in the reciprocal axes of the conventional cell.", "The remaining notes are on the crystal's structure and ground state.", "The gap in r²SCAN is typically 20 to 30% too narrow, by our tests."], "structure": {"cell": {"a": 15.622, "c": 8.484}, "sites": [["K", "18e", 0.4509, 0, 0.25], ["B", "18e", 0.1152, 0, 0.25], ["S", "18e", 0.2285, 0, 0.25], ["S", "18e", 0.8806, 0, 0.25]], "relaxed_in": "r²SCAN", "starting_structure": "a measured one from the Crystallography Open Database"}, "values": {"r²SCAN_gap_without_the_coupling_eV": 3.06, "r²SCAN_gap_with_the_coupling_eV": 3.06, "valence_top_at": "Γ", "conduction_bottom_at": "near k = (0.39, 0, 0.2)", "valence_spin_splitting_meV": 0, "valence_spin_splitting_coefficient_α_eV_Å": 0, "conduction_spin_splitting_meV": 0, "conduction_spin_splitting_coefficient_α_eV_Å": 0}, "ground_state": {"method": "r²SCAN", "program": "dft", "energy_above_hull_meV_per_atom": 0, "magnetic_order": "none"}, "notes_on_the_results": {"notes": ["Without the coupling, neither edge is a threefold level that lies clear of the other bands, so no split-off energy is given."]}, "run_times": {"this_property": ["r²SCAN+SOC single point with band energies (24 atoms, 3×3×3 k-mesh, with a search for the band edges over many further k-points): 17 s on 16 vCPUs (AMD EPYC)."]}}